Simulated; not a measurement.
{"property": "capture of carriers at a defect's level", "host": "4H-SiC", "formula": "SiC", "space_group": "P6_3mc", "defect": "Si on a site of C next to Si on a site of C", "symbol": "Si_C–Si_C", "level": "(+2/+1)", "lies_on": "the hexagonal site of C and the hexagonal site of C", "series": ["Capture at the levels of Si_C–Si_C in 4H-SiC", "Capture at the (+2/+1) level of Si_C in 4H-SiC, alone and with a neighbouring defect"], "method": "Every value is calculated by DFT, and not measured, in our plane-wave PAW DFT code. Each is under its method's name: the screened hybrid HSE06; DD-r²SCAN, which is r²SCAN with a share of 1/ε∞ = 0.151 of unscreened exact exchange; the middle-range hybrid HISS; or plain r²SCAN, whose gap is too narrow. The cell has 160 sites, on r²SCAN's lattice, with a shifted 2×2×2 k-mesh and smooth cutoffs centred on 390 eV (HSE06, DD-r²SCAN, HISS and r²SCAN). Each charge's start came from a search of many sites, shapes and spins in r²SCAN and HSE06, on an earlier build. HSE06 relaxed those starts. To find two states that a downhill path joins, one charge's structure is then given the other charge and relaxed. Each method relaxed both states at those spins, and followed each along the line through the minima, with closed shells kept unpolarised. Lower electronic states were searched for at both minima's structures, and not at the other points. The points take a looser SCF tolerance than the default, which moved a test's energy by under 0.2 meV. Where the carrier leaves its orbital on the defect, the difference of the two curves is extended as a straight line. Levels have Kumagai and Oba's correction (Phys. Rev. B 89, 195205), and count from that method's own band edges. The ions beyond the cell are added, as a second vibration that a point charge displaces, to the relaxation energies, Huang–Rhys factors, light, barriers and cross-sections. Cross-sections follow Alkauskas, Yan and Van de Walle (Phys. Rev. B 90, 075202), on each method's anharmonic curves. All take HSE06's electron–phonon coupling with the bands within 26 meV of the edge, uncorrected for the cell's charge, and a point charge's Sommerfeld factor at HSE06's harmonic mean mass. That analysis is by our own code. There is no spin–orbit coupling, dispersion term, vibrational entropy or narrowing of the gap by vibrations.", "lab_check": {"result": "This kind missed most of the marks that were set before it was compared with measurements. Only its levels passed. The figures are HSE06's, mostly for Si, Ge and GaN, and no gate oxide or silicon nitride was checked.", "levels": "Passed in HSE06 and DD-r²SCAN, and missed in the other two. 55 of 57 were found, and missed by 0.13 eV on average (10% of the gap), and by up to 0.67. DD-r²SCAN's missed by 0.13, HISS's by 0.18 and r²SCAN's by 0.28. Differences within a host missed by 0.14 eV, which is 90% of their mean size, though those over 0.2 eV had the right sign in 93% of pairs. The only three in oxides (Ga₂O₃ and ZnO) were all about 0.4 eV too shallow (34 to 71% of their depth). HSE06's gaps of GaN and AlN are 8% too narrow, and the other hybrids' 5 to 16% too wide. Oxides' gaps may be further off.", "relaxation_energies": "Missed. 20 were too large by 0.17 eV on average (53% of the measured mean), as an offset and not a factor, and the other hybrids' were larger still. In GaN about 0.07 eV of that comes from how the measured ones are defined. Changes within a host were good to 28%, and those over 0.1 eV had the right sign in 96% of pairs. Ten phonon energies were 37% too low, largely as they leave out the ions beyond the cell.", "light": "Missed. All 16 energies were too low, by 0.45 eV on average (17%; DD-r²SCAN's missed by 12% and HISS's by 11%) and by up to 1.3 in ZnO, though changes over 0.2 eV within a host all had the right sign. Ten widths in GaN were within 11% on average, but their order was unreliable.", "cross_sections": "Missed badly. 30 of 44 got a value. The 16 that release under three times their relaxation energy were off by a median factor of 10, and by up to 10⁵. The other 14 were off by a median factor of about 6,000, and by up to 10¹⁰ or more, nearly all too low, as were all 7 at attractive centres.", "barriers": "Missed. The cross-sections' own had a value for only 11, which missed by 0.02 eV on average, or as much as their size. Of the 16 classical barriers on the curves, 8 were under 0.1 eV, and the rest were 0.12 to 2.3 eV. So a high barrier or a small cross-section here doesn't show that the real capture is slow."}, "known_error": "A random sample, of 69 levels of 25 defects, was repeated in HSE06 in a cell about twice as large, at one k-point. In gaps over 2 eV the levels moved by 0.3% of the gap on average, the relaxation energies by 1.5% of their mean and the barriers by 5% of theirs. In narrower gaps those were 1.3%, 7% and 27%, the last mostly in a few cases. Cross-sections typically moved under twofold, but at worst by over 10⁵ (in Ge). By the later, fuller set of those repeats, about one in nine distances between the minima, and one in seven Huang–Rhys factors, moved by 10% or more. Searching 26 crossings in all coordinates changed their barriers by about 20% of their mean, and lowered 5 by over 0.1 eV. In a small cell, VASP's HSE06 repeated 172 sums of the two relaxation energies to 0.3% of their mean in the wider gaps, and to 0.5% in the narrower. In one more it ended in another electronic state, and was 55% higher. A barrier that rests on an extended curve is rough. Searching 61 defects again, with three times the random moves, found a lower state at 7 of their 183 stable charges (4%).", "definitions": "Q is the mass-weighted distance along the straight line from the higher charge's minimum (x = 0) to the lower's (x = 1). A charge's relaxation energy is its energy at the other's structure above its own minimum. Its phonon energy is from the cell's curvature along Q about that minimum, and its Huang–Rhys factor counts the phonons in its relaxation. A barrier on the curves is the least classical energy at which the two states meet, with the carrier at its band's edge. Tunnelling or a crossing off the line can make a real activation energy far lower, and a repulsive centre's field adds to it. Marcus's is (released − λ)²/4λ, for the mean relaxation energy λ, where the two are within twofold. A capture is inverted if it releases more than the final charge's relaxation energy. Light's energies are vertical ones, between the level and that band's edge. They're given where they lie in the gap and both charges keep the carrier on the defect, and don't show that it glows. A width is at half height, for a Gaussian. It takes one vibration along the line for all those in the cell, and so is narrower than they would give wherever soft and stiff ones both take part. A cross-section is for direct capture by many phonons alone, into one final structure, and is the coefficient over √(3kT/m), with the density-of-states mass. It leaves out capture through excited or hydrogen-like states, other vibrations, Auger capture and light, so a real one can be far larger. The carrier is taken to be in its band, though many oxides trap holes by themselves. A host's atom between the sites, with an empty site beside it, has sometimes just swung aside by about 1 Å, with its bonds whole. A small v is a vacancy.", "band_gap_eV": {"HSE06": 3.14, "DD-r²SCAN": 3.5, "HISS": 3.68, "r²SCAN": 2.61}, "level_above_valence_band_eV": {"HSE06": 0.73, "DD-r²SCAN": 0.79, "HISS": 0.88, "r²SCAN": 0.36}, "distance_between_the_minima_u½Å": {"HSE06": 1.45, "DD-r²SCAN": 1.46, "HISS": 1.51, "r²SCAN": 1.41}, "longest_move_of_an_atom_Å": {"HSE06": 0.15, "DD-r²SCAN": 0.16, "HISS": 0.16, "r²SCAN": 0.15}, "part_of_each_relaxation_energy_from_ions_beyond_the_cell_eV": 0.09, "states": [{"charge": 2, "net_spin_μB": 0, "structure_in_HSE06": "One Si lies 0.30 Å from a 4-fold site of C, with 5 Si at 2.18 to 2.51 Å. One Si lies 0.30 Å from a 4-fold site of C, with 5 Si at 2.18 to 2.51 Å. Those two atoms are 2.51 Å apart.", "relaxation_energy_eV": {"HSE06": 0.47, "DD-r²SCAN": 0.46, "HISS": 0.53, "r²SCAN": 0.39}, "phonon_energy_meV": {"HSE06": 41, "DD-r²SCAN": 41, "HISS": 42, "r²SCAN": 38}, "Huang_Rhys_factor": {"HSE06": 10.0, "DD-r²SCAN": 10.0, "HISS": 11.0, "r²SCAN": 8.7}}, {"charge": 1, "net_spin_μB": 1, "structure_in_HSE06": "One Si lies on a 4-fold site of C, with 5 Si at 2.17 to 2.80 Å. One Si lies on a 4-fold site of C, with 5 Si at 2.17 to 2.80 Å. Those two atoms are 2.80 Å apart.", "relaxation_energy_eV": {"HSE06": 0.5, "DD-r²SCAN": 0.51, "HISS": 0.57, "r²SCAN": 0.44}, "phonon_energy_meV": {"HSE06": 41, "DD-r²SCAN": 41, "HISS": 43, "r²SCAN": 39}, "Huang_Rhys_factor": {"HSE06": 11.0, "DD-r²SCAN": 11.0, "HISS": 12.0, "r²SCAN": 9.8}}], "electron_capture": {"reaction": "Si_C–Si_C(+2) + e⁻ → Si_C–Si_C(+1)", "centre": "attractive", "energy_released_eV": {"HSE06": 2.41, "DD-r²SCAN": 2.71, "HISS": 2.8, "r²SCAN": 2.24}, "barrier_rests_on_an_extended_curve_in": "HSE06 and r²SCAN", "barrier_on_the_curves_eV": {"HSE06": "over 2.5", "DD-r²SCAN": "over 2.5", "HISS": "over 2.5", "r²SCAN": "over 2.5"}, "Marcus's_barrier_eV": {"HSE06": 1.92, "DD-r²SCAN": "over 2.5", "HISS": 2.29, "r²SCAN": 1.99}, "emitted_light_eV": {"HSE06": 1.91, "DD-r²SCAN": 2.21, "HISS": 2.23, "r²SCAN": 1.8}, "its_width_at_0_K_eV": {"HSE06": 0.39, "DD-r²SCAN": 0.39, "HISS": 0.41, "r²SCAN": 0.37}, "absorbed_light_that_frees_the_carrier_eV": {"HSE06": 2.88, "DD-r²SCAN": 3.18, "HISS": 3.33}, "doubts_on_the_cross_section": "In HSE06 the capture releases over three times its relaxation energy, where one vibration gives far too little, and other routes usually take over. An attractive centre often captures much faster through its hydrogen-like states.", "direct_multiphonon_cross_section_at_300_K_cm²": {"HSE06": "under 1e-24", "DD-r²SCAN": "under 1e-24", "HISS": "under 1e-24", "r²SCAN": "under 1e-24"}, "in_HSE06": {"coupling_eV_per_u½Å": 0.028, "coupling_taken_at": "Si_C–Si_C(+1)", "Sommerfeld_factor_at_300_K": 19.0}}, "hole_capture": {"reaction": "Si_C–Si_C(+1) + h⁺ → Si_C–Si_C(+2)", "centre": "repulsive", "energy_released_eV": {"HSE06": 0.73, "DD-r²SCAN": 0.79, "HISS": 0.88, "r²SCAN": 0.36}, "barrier_on_the_curves_eV": {"HSE06": 0.05, "DD-r²SCAN": 0.08, "HISS": 0.07, "r²SCAN": 0.0}, "Marcus's_barrier_eV": {"HSE06": 0.03, "DD-r²SCAN": 0.05, "HISS": 0.05, "r²SCAN": 0.0}, "emitted_light_eV": {"HSE06": 0.26, "DD-r²SCAN": 0.33, "HISS": 0.35}, "absorbed_light_that_frees_the_carrier_eV": {"HSE06": 1.23, "DD-r²SCAN": 1.3, "HISS": 1.45, "r²SCAN": 0.81}, "direct_multiphonon_cross_section_at_300_K_cm²": {"HSE06": 2.1e-17, "DD-r²SCAN": 1.3e-17, "HISS": 1.3e-17, "r²SCAN": 5.1e-17}, "its_range_among_the_hybrids_in_decades": 0.2, "in_HSE06": {"coupling_eV_per_u½Å": 0.045, "coupling_taken_at": "Si_C–Si_C(+2)", "Sommerfeld_factor_at_300_K": 0.0028, "coefficient_at_300_K_cm³_per_s": 1.9e-10, "cross_section_cm²": {"150 K": 3.1e-18, "450 K": 5.4e-17}, "its_activation_energy_near_300_K_eV": 0.06}}, "agreement_between_methods": {"the_level_lies": {"in the gap's lower half": "HSE06, DD-r²SCAN, HISS and r²SCAN"}, "the_lower_barrier_on_the_curves_is": {"the hole's": "HSE06, DD-r²SCAN, HISS and r²SCAN"}, "the_electron's_capture_is": {"inverted": "HSE06, DD-r²SCAN, HISS and r²SCAN"}, "the_hole's_capture_is": {"inverted": "HSE06, DD-r²SCAN and HISS", "not inverted": "r²SCAN"}, "range_of_λ_among_the_hybrids_as_percent_of_its_mean": 13}, "atoms_in_HSE06": {"orbital_that_takes_the_carrier": "By Löwdin's projections at x = 0.5 and one k-point, which can make like atoms differ, it has 16% on Si2 (mostly p), 15% on Si1 (mostly p), 15% on Si7 (mostly p), 9% on Si9 (mostly p) and 9% on Si8 (mostly p), and 5% on the half of the atoms that is furthest from the defect.", "bonds_and_near_distances_that_change_most_Å_from_+2_to_+1": ["Si1–Si2 2.507 → 2.802", "Si9–Si2 2.353 → 2.229", "Si8–Si1 2.353 → 2.229", "C2–Si10 1.920 → 1.877", "C1–Si10 1.919 → 1.876", "Si1–Si7 2.204 → 2.173"], "columns": "atom | place at x = 0, in Å from the defect's middle | move to x = 1, in Å | moments at x = 0 and 1, in μB", "about_those_places": "The cell is periodic, and some of these atoms lie nearer to each other, or to the defect's middle, by their images in the next cell than by these places."}, "curves_in_HSE06": {"columns": "x | Q in u½Å | the cell's energy in eV above its own minimum, of Si_C–Si_C(+2) | of Si_C–Si_C(+1). Brackets mark a point that the curve leaves out, as one charge's electrons are changing their state there or before it, and a dash one that wasn't obtained.", "points": ["-1.97 | -2.86 | 2.670 | (4.375)", "-1.56 | -2.26 | 1.458 | 2.982", "-1.11 | -1.60 | 0.647 | 1.904", "-0.59 | -0.85 | 0.163 | 1.048", "0.00 | 0.00 | 0.000 | 0.411", "0.25 | 0.36 | 0.026 | 0.232", "0.50 | 0.72 | 0.100 | 0.104", "0.75 | 1.09 | 0.218 | 0.026", "1.00 | 1.45 | 0.379 | 0.000", "1.58 | 2.29 | 0.912 | 0.147", "2.16 | 3.13 | 1.674 | 0.617", "2.73 | 3.95 | (2.635) | 1.422", "3.28 | 4.76 | (3.815) | 2.626"]}, "host_crystal": {"primitive_cell_Å": ["3.0779 0.0000 0.0000", "-1.5390 2.6655 0.0000", "0.0000 0.0000 10.0772"], "supercell_matrix": [[0, 4, 0], [2, -1, -1], [-5, -2, 0]], "nearest_image_Å": 12.3, "means_over_directions_in_r²SCAN": {"optical_permittivity": 6.64, "static_permittivity": 10.0, "mean_longitudinal_optical_phonon_meV": 121}, "masses_of_one_band_and_valley_in_HSE06": {"electron": {"density_of_states": 0.35, "harmonic_mean": 0.34}, "hole": {"density_of_states": 1.6, "harmonic_mean": 0.68}}}, "run_times": ["HSE06 relaxation and search for lower electronic states in our DFT code, 3 runs (160 atoms): 26 to 41 s each on one H100.", "HSE06 in our DFT code: both charges' relaxations, the points of both curves, and the searches for lower electronic states (160 atoms): 180 s on one H100.", "HSE06 relaxation of the perfect supercell, and band edges in the primitive cell, in our DFT code (160 atoms): 12 s on one H200.", "HSE06 electron–phonon couplings with the band edges in our DFT code (160 atoms): 96 s on one H100.", "DD-r²SCAN in our DFT code: both charges' relaxations, the points of both curves, and the searches for lower electronic states (160 atoms): 189 s on one H100.", "DD-r²SCAN relaxation of the perfect supercell, and band edges in the primitive cell, in our DFT code (160 atoms): 15 s on one H100.", "HISS in our DFT code: both charges' relaxations, the points of both curves, and the searches for lower electronic states (160 atoms): 206 s on one H100.", "HISS relaxation of the perfect supercell, and band edges in the primitive cell, in our DFT code (160 atoms): 33 s on one H200.", "r²SCAN in our DFT code: both charges' relaxations, the points of both curves, and the searches for lower electronic states (160 atoms): 885 s on 32 vCPUs (AMD EPYC 9755).", "r²SCAN relaxation of the perfect supercell, and band edges in the primitive cell, in our DFT code (160 atoms): 17 s on 32 vCPUs (AMD EPYC)."]}